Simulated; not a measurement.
{"formula": "BaZrO3", "space_group": "Pm-3m", "property": "point defect", "of": {"defect": "Al on Zr's site"}, "method": {"name": "HSE06 supercell at one k-point, with the atoms held where r²SCAN left them after a search in PBEsol, and corrected for its size", "program": "VASP 6.6.1, with our DFT code for the band gap and the permittivities, and pydefect 0.10.1 for the correction", "known_error": "Only two deep acceptors' levels were checked, which were 0.06 and 0.13 eV deeper than measured; it binds localised holes less deeply than our study in r²SCAN, by up to 2 eV in the widest gaps."}, "notes": ["This Al has no valence electron left to give once the defect's charge is −1, so at +1 the further holes are on the host's atoms, some of which may have formed a new bond. Only the nearest neighbours are listed, so longer bonds may be left out.", "The remaining notes are on the crystal's structure and ground state.", "The gap in r²SCAN is typically 20 to 30% too narrow, by our tests."], "caution": "Some of these results are doubtful; see the notes after them.", "structure": {"cell": {"a": 4.205}, "sites": [["Ba", "1a", 0, 0, 0], ["Zr", "1b", 0.5, 0.5, 0.5], ["O", "3c", 0, 0.5, 0.5]], "relaxed_in": "r²SCAN", "starting_structure": "a measured one from the Crystallography Open Database"}, "values": {"host_band_gap_eV": 4.69, "stable_charges": [2, 1, -1], "transition_levels": [{"charges": "+2/+1", "above_valence_band_eV": 0.36, "below_conduction_band_eV": 4.33}, {"charges": "+1/-1", "above_valence_band_eV": 0.95, "below_conduction_band_eV": 3.74}]}, "ground_state": {"method": "r²SCAN", "program": "our DFT code", "energy_above_hull_meV_per_atom": 0, "magnetic_order": "none"}, "notes_on_the_results": {"notes": ["Charges from +3 to −1 were calculated, in a supercell of 60 atoms whose images lie 10.3 Å apart. There, at one mean-value k-point, away from Γ, VASP relaxed 14 defect structures with PBEsol, and then, with r²SCAN, the best at each charge that the defect held. A relaxation stops, often at its first step in the second functional, once it is predicted to gain under 4 meV more in the first or 8 meV in the second, and that gain is counted. One that runs out of steps may have up to 50 meV left. The size correction (after Kumagai and Oba) uses a static permittivity of 54.", "VASP then ran HSE06 on five of the defect's structures and on the perfect cell, with the atoms held. Those are the states that were stable in r²SCAN or might become so, and the hybrid hasn't tested any other charge. The valence-band top is the perfect cell's highest level, moved by r²SCAN's step from its k-point to the true top, and the gap of 4.7 eV is HSE06's by our DFT code.", "As the Fermi level rises through the gap, the defect's charge goes from +2 to +1, then −1. (+2/+1) lies 0.36 eV above the valence-band top and 4.33 eV below the conduction-band bottom. (+1/−1) lies 0.95 eV above the valence-band top and 3.74 eV below the conduction-band bottom. It takes more than one electron at once (negative U), and there the charge 0 lies 0.30 eV higher.", "Counting from the valence-band top, the study from r²SCAN's energies, in the same gap, has (+2/0) unsettled at 0.79 eV; (0/−1) at 0.91 eV. That study's energy at a charge of 0 isn't plain r²SCAN's, whose self-interaction tends to spread a carrier. The trapped hole's energy is taken from its orbital, as calculated in the same structure without that carrier.", "At a charge of −1, it has 6 O at 2.02 Å, where Zr had 6 O at 2.10 Å. At a charge of +1, it has 6 O at 1.84 to 2.06 Å, where Zr had 6 O at 2.10 Å, and lies 0.3 Å off the site, and 2 O atoms have moved 0.7 Å towards the defect's site. At a charge of +2, with one unpaired electron and 69% of the atoms' spin on four O, it has 6 O at 1.82 to 2.01 Å, where Zr had 6 O at 2.10 Å, and lies 0.3 Å off the site, and 2 O atoms have moved 0.7 to 0.8 Å towards the defect's site.", "At a charge of +2, HSE06 leaves a force of 1.1 eV/Å, net of any in the perfect cell, on an atom, so that state might gain up to some tenths of an eV by relaxing. With self-interaction taken out, the study in r²SCAN traps a hole 0.91 eV from the valence-band top, at a charge of 0. Methods can differ by half an eV or more on such a carrier, even on one structure.", "HSE06 often makes so wide a gap too narrow, by a few tenths of an eV or, in the widest, by over 2 eV, so levels may lie further from one edge or both than is given, and one just inside the true gap may be missed."]}, "run_times": {"this_property": ["Our DFT code, r²SCAN single point (5 atoms, 128 k-points): 2 s on 4 vCPUs (AMD EPYC).", "Our DFT code, HSE06 single point with band energies (5 atoms, 5×5×5 k-mesh, bands at 1 k-point): 8 s on 16 vCPUs (AMD EPYC).", "Our DFT code, r²SCAN single point with band energies (5 atoms, 256 k-points, bands at 4 k-points): 4 s on 4 vCPUs (AMD EPYC).", "Our DFT code, r²SCAN DFPT Γ-point phonons, permittivity and Born charges with their ground state (5 atoms, 128 k-points, 128-point k-mesh for the density and further k-points of its own for the field's response): 17 s on 4 vCPUs (AMD EPYC).", "pydefect, finite-size charge corrections, 24 runs: 2 to 3 s each on 4 vCPUs (AMD EPYC), summing to 57 s.", "Its runs, timed or not, include those on the perfect crystal, and the semilocal search for the defect's structures."]}}